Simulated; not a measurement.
{"formula": "TaPd12Cu6", "space_group": "R-3", "property": "orbital make-up of the electronic states", "method": {"name": "r²SCAN, with Löwdin's projections of the states", "program": "our DFT code", "known_error": "In our tests on 61 crystals, our DFT code and VASP agreed within 0.05 eV on a centre and 1 point on a share nine times in ten, but another choice of orbitals often changes a share by 10 to 60% of itself, and typically moves a centre by 0.1 eV, or by 0.3 for an early metal's d and 0.7 for a metal's p."}, "notes": ["Our DFT code projects the states on free atoms' orbitals, made orthogonal by Löwdin's method, and our own script averages over energy, so counts and shares are approximate.", "A shell's centre is the mean energy of the middle 80% of its filled states, over all its element's atoms, and its marks are the means around their 10% and 90% points. Its count includes its share of the bonds, so a formally empty shell has one too.", "Energies are from the Fermi level, and states are counted down to −12 eV, or −17 for Ta 5d. A shell may have gaps between its marks, so its centre is a mean and needn't be a level. Weight in a distant band can pull a mark far out, and the centre too.", "Densities of states are of both spins, and are converged to about 5%, except beside narrow peaks and in dips. Those at the Fermi level are averaged over about 0.1 eV, so beside a steep edge they take in its tail.", "The rest of the states lies in shells that aren't named, such as most elements' outer s, or in no orbital, as between the atoms. Most metals' empty p shells aren't projected on, so their neighbours' counts and shares take in part of that weight.", "These states are calculated without spin–orbit coupling, which would split Ta 5d."], "values": {"filled_shells": {"Ta 5d": {"electrons_per_atom": 3.5, "centre_eV": -3.57, "lower_mark_eV": -5.2, "upper_mark_eV": -1.0}, "Pd 4d": {"electrons_per_atom": 9.4, "centre_eV": -2.86, "lower_mark_eV": -4.9, "upper_mark_eV": -0.8}, "Cu 3d": {"electrons_per_atom": 9.8, "centre_eV": -2.25, "lower_mark_eV": -3.8, "upper_mark_eV": -1.0}}, "states_at_the_fermi_level_per_eV_per_atom": 0.36, "mean_states_per_eV_per_atom_in_ranges_from_the_fermi_level": {"−1.5 to 0 eV": 1.48, "−0.3 to 0 eV": 0.55, "0 to 0.3 eV": 0.42, "0 to 1.5 eV": 0.39}, "shares_at_the_fermi_level_percent": {"Pd 4d": 53, "Cu 3d": 11, "Ta 5d": 7, "the rest": 29}, "states_at_the_fermi_level_per_eV_per_atom_of_its_element": {"Ta 5d": 0.45, "Pd 4d": 0.3, "Cu 3d": 0.13}}, "structure": {"cell": {"a": 11.756, "c": 6.686}, "sites": [["Ta", "3a", 0, 0, 0], ["Pd", "18f", 0.0135, 0.1401, 0.6672], ["Pd", "18f", 0.0672, 0.5613, 0.6708], ["Cu", "18f", 0.035, 0.2811, 0.3273]], "relaxed_in": "r²SCAN", "starting_structure": "a calculated one from the Alexandria database"}, "ground_state": {"method": "r²SCAN", "program": "our DFT code", "energy_above_hull_meV_per_atom": 33, "magnetic_order": "none"}, "notes_on_the_results": {"notes": ["Within 1.5 eV of the Fermi level the density of states, per eV and atom and averaged over about 0.1 eV, is highest (2.13) at the lower end of that range. Within 1.5 eV of the Fermi level it is lowest (0.30) at the upper end of that range."]}, "run_times": {"this_property": ["Our DFT code, r²SCAN single point with density of states (19 atoms, 7×7×7 k-mesh, 12×12×12 k-mesh for the density of states): 2.1 min on 16 vCPUs (Intel Xeon)."]}}